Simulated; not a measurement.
{"formula": "C19H13BF2N2O2", "space_group": "Cc", "property": "refractive index and optical absorption", "method": {"name": "r²SCAN+rVV10 by independent particles, moved to HSE06's gap, without excitons, local fields, phonons or spin–orbit coupling", "program": "dft", "known_error": "In our tests on three crystals of molecules or rare-gas atoms the refractive index was 6 to 9% too high, partly because their relaxed cells are denser than the measured ones."}, "notes": ["Local fields, which are strong in a molecule or a molecular ion, would lower the index most along its bonds, and can halve the birefringence, though they hardly changed a carbonate's.", "The onsets rest on HSE06's gap, which is too narrow in such crystals, and leave out excitons, which lower a real edge and so take back much of that error, or reverse it. In our two tests, that gap lay 0.3 and 0.4 eV above the measured edge of absorption.", "Coordinates of k are in the reciprocal axes of the conventional cell."], "caution": "The crystal's structure or ground state is in some doubt; see the notes after the results.", "values": {"refractive_index_at_long_wavelengths": 1.98, "electronic_permittivity": 3.92, "refractive_index_at_589_nm": 2.4, "refractive_index_at_589_nm_by_polarisation": {"at 23° from c": 1.76, "at 13° from a": 2.6, "along b": 2.71}, "birefringence_at_long_wavelengths": 0.511, "birefringence_at_589_nm": 0.952, "abbe_number": null, "onset_of_direct_absorption_at_1_per_μm_eV": 2.38, "onset_above_band_gap_eV": 0.02, "onset_of_direct_absorption_at_10_per_μm_eV": 2.38, "direct_absorption_at_589_nm_per_μm": 0, "efficiency_of_an_ideal_solar_cell_0.5_μm_thick_by_direct_absorption_percent": 14.6}, "structure": {"cell": {"a": 12.396, "b": 16.117, "c": 7.674, "beta": 99.44}, "sites": [["C", "4a", 0, 0.0029, 0], ["C", "4a", 0.0111, 0.1443, 0.4676], ["C", "4a", 0.0113, 0.4891, 0.8647], ["C", "4a", 0.0222, 0.3806, 0.254], ["C", "4a", 0.0772, 0.4571, 0.2871], ["C", "4a", 0.1031, 0.0118, 0.9498], ["C", "4a", 0.113, 0.1377, 0.4168], ["C", "4a", 0.1477, 0.0924, 0.9178], ["C", "4a", 0.1607, 0.0599, 0.4135], ["C", "4a", 0.1737, 0.3304, 0.6531], ["C", "4a", 0.2574, 0.0947, 0.9026], ["C", "4a", 0.2621, 0.3378, 0.5617], ["C", "4a", 0.2868, 0.2274, 0.7422], ["C", "4a", 0.3204, 0.0159, 0.9493], ["C", "4a", 0.3202, 0.1509, 0.82], ["C", "4a", 0.3339, 0.2735, 0.6183], ["C", "4a", 0.3458, 0.4156, 0.0749], ["C", "4a", 0.4221, 0.1104, 0.8102], ["C", "4a", 0.4536, 0.4254, 0.0129], ["H", "4a", 0.0229, 0.4254, 0.9064], ["H", "4a", 0.0532, 0.3264, 0.1968], ["H", "4a", 0.1019, 0.3688, 0.6466], ["H", "4a", 0.1565, 0.4725, 0.2558], ["H", "4a", 0.1576, 0.1918, 0.3842], ["H", "4a", 0.2704, 0.384, 0.4632], ["H", "4a", 0.2802, 0.4022, 0.9645], ["H", "4a", 0.3245, 0.4722, 0.1398], ["H", "4a", 0.3385, 0.0044, 0.0915], ["H", "4a", 0.3477, 0.3638, 0.167], ["H", "4a", 0.4082, 0.2581, 0.5693], ["H", "4a", 0.4582, 0.4415, 0.5325], ["H", "4a", 0.476, 0.2946, 0.9774], ["B", "4a", 0.1164, 0.2428, 0.9024], ["O", "4a", 0.08, 0.1548, 0.8939], ["O", "4a", 0.263, 0.055, 0.3688], ["N", "4a", 0.188, 0.2641, 0.7612], ["N", "4a", 0.4184, 0.0309, 0.8781], ["F", "4a", 0.0219, 0.2901, 0.8694], ["F", "4a", 0.1751, 0.258, 0.0698]], "relaxed_in": "r²SCAN+rVV10", "starting_structure": "a measured one from the Crystallography Open Database"}, "ground_state": {"method": "r²SCAN+rVV10", "program": "dft", "energy_above_hull_meV_per_atom": 242, "magnetic_order": "none"}, "notes_on_the_results": {"notes": ["Every transition is moved up by 0.53 eV, which makes the least direct gap 2.38 eV, as in HSE06. That is also its band gap, to within 0.02 eV.", "The transition across r²SCAN+rVV10's least direct gap, at the zone-boundary point k = (0, 1, 0), is weak: its Kane energy 2|p|²/m is 0.15 eV, as a mean over polarisations. The first transition at that point whose mean Kane energy is 1 eV or more lies 0.36 eV higher. But absorption is strong just above that gap, so the transition across the least direct gap doesn't describe the edge.", "The polarisations' onsets lie close together: their spread, from where one reaches 1 per μm to where all do, is 0.02 eV.", "Up to 9 eV, the mean ε₂, smoothed by 0.1 eV, has 5 peaks, of which the lowest in energy and the most prominent are 6.3 at 2.8 eV, 1.7 at 5.1 eV, 2.4 at 5.6 eV and 3.0 at 6.8 eV.", "The mean index rises by 0.3340 from 656 to 486 nm, for an Abbe number of 4.2, which doesn't count, since the crystal absorbs at or near those wavelengths.", "Sunlight (AM1.5G) offers 8.1 mA/cm² above the band gap of 2.36 eV, of which a film 500 nm thick on a mirror, with no reflection at its front, absorbs 7.7. With only the radiative loss of a perfect absorber with that gap, a film's efficiency would be 14.6%.", "The remaining notes are on the crystal's structure and ground state.", "In our tests on crystals of molecules, so narrow a gap in r²SCAN+rVV10 was typically 25 to 40% narrower than HSE06's, which may itself be too narrow."]}, "run_times": {"this_property": ["HSE06 single point with band energies (78 atoms, 12 k-points, bands at 4 k-points): 79 s on 32 vCPUs (Intel Xeon).", "r²SCAN+rVV10 single point with independent-particle optics (78 atoms, 24 k-points, 12-point k-mesh for the optics, 313 bands, k·p interpolation between the k-points): 3.0 min on 16 vCPUs (Intel Xeon).", "r²SCAN+rVV10 single point with independent-particle optics (78 atoms, 24 k-points, 1 k-point for the optics, 100 empty bands): 38 s on 16 vCPUs (AMD EPYC).", "Together these used 1.7 vCPU-hours."]}}